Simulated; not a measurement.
{"formula": "Na2S", "space_group": "P6_3/mmc", "property": "electric field gradients and quadrupole couplings", "method": {"name": "r²SCAN", "program": "dft", "known_error": "In our tests on 74 crystals, 83 quadrupole couplings of various elements lay typically 10% from the measured ones, and within 25% four times in five, though small ones can be far off."}, "notes": ["The gradients are for atoms at rest. Vzz is the tensor's principal value of largest size. A coupling is the size of eQVzz/h, for the isotope's tabulated quadrupole moment Q (Stone, IAEA, INDC(NDS)-0833, 2021). A site's number counts its element's sites in the structure's order.", "The remaining notes are on the crystal's structure and ground state.", "A real form can lie above another if it is made at high pressure or temperature. DFT can also misrank two forms, as r²SCAN puts rutile above anatase, and hcp Co above bcc.", "The gap in r²SCAN is typically 20 to 30% too narrow, by our tests."], "values": {"sites": {"Na1": {"Vzz_1e21_V_per_m2": 0.51, "asymmetry": 0.0, "Vzz_axis": "along c (towards a neighbouring Na)", "isotope": "23Na", "quadrupole_coupling_size_MHz": 1.28, "highest_NQR_line_MHz": 0.641}, "Na2": {"Vzz_1e21_V_per_m2": 1.26, "asymmetry": 0.0, "Vzz_axis": "along c", "isotope": "23Na", "quadrupole_coupling_size_MHz": 3.16, "highest_NQR_line_MHz": 1.58}, "S": {"Vzz_1e21_V_per_m2": -1.34, "asymmetry": 0.0, "isotope": "33S", "quadrupole_coupling_size_MHz": 2.24, "highest_NQR_line_MHz": 1.12}}}, "structure": {"cell": {"a": 4.629, "c": 6.498}, "sites": [["Na", "2a", 0, 0, 0], ["Na", "2c", "1/3", "2/3", 0.25], ["S", "2d", "1/3", "2/3", 0.75]], "relaxed_in": "r²SCAN", "starting_structure": "a calculated one from the Materials Project"}, "ground_state": {"method": "r²SCAN", "program": "dft", "energy_above_hull_meV_per_atom": 97, "magnetic_order": "none"}, "notes_on_the_results": {"notes": ["The remaining notes are on the crystal's structure and ground state.", "The crystal lies 97 meV per atom above another structure of this formula, a measured one (COD 4344366) in space group Fm-3m."]}, "run_times": {"this_property": ["r²SCAN single point with electric field gradients (6 atoms, 384 k-points): 4 s on 4 vCPUs (AMD EPYC)."]}}